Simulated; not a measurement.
{"formula": "Ta4NbIr5", "space_group": "P4/mmm", "property": "Bader charges", "method": {"name": "r²SCAN, with Bader's analysis of the density", "program": "our DFT code", "known_error": "In our tests on over 100 crystals, our DFT code's and VASP's mean charges of an element differed by 0.01 e in the median, and by about 0.3 e at most, in perchlorates, where our DFT code's match a calculation with all the electrons."}, "notes": ["A Bader charge is not an oxidation state: in a salt it's usually smaller, and in an alloy it also counts how the atoms share the space.", "Our own script averages the atoms' charges, and gives any maximum of the density on a bond between two like atoms of a non-metal or metalloid to those atoms.", "Electrons between the atoms, as in an electride, count as an atom's unless the density has a maximum there.", "The values leave out spin–orbit coupling."], "values": {"mean_charges_e": {"Ta": 1.31, "Nb": 1.21, "Ir": -1.29}, "mean_basin_volumes_Å3": {"Ta": 12.7, "Nb": 12.9, "Ir": 18.9}}, "structure": {"cell": {"a": 2.868, "c": 19.256}, "sites": [["Ta", "2g", 0, 0, 0.2001], ["Ta", "2g", 0, 0, 0.4001], ["Nb", "1a", 0, 0, 0], ["Ir", "1d", 0.5, 0.5, 0.5], ["Ir", "2h", 0.5, 0.5, 0.1017], ["Ir", "2h", 0.5, 0.5, 0.3001]], "relaxed_in": "r²SCAN", "starting_structure": "a calculated one from the Alexandria database"}, "ground_state": {"method": "r²SCAN", "program": "our DFT code", "energy_above_hull_meV_per_atom": 8, "magnetic_order": "none"}, "run_times": {"this_property": ["Our DFT code, r²SCAN single point with Bader charges (10 atoms, 576 k-points): 22 s on 4 vCPUs (AMD EPYC)."]}}